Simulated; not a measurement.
{"formula": "Mg2RhGe", "space_group": "R3m", "property": "optical response and colour of a metal", "method": {"name": "r²SCAN", "program": "dft", "known_error": "In our tests on 21 metals, its reflectance near 633 nm missed the measured one by 4 percentage points in the median, but by 19 to 28 in copper, TiN and AuAl₂, and in an earlier test by 38 in VN."}, "notes": ["The spectrum is that of independent particles, without local fields or spin–orbit coupling. The free electrons' damping isn't calculated, but taken as 0.1 eV. The transitions between bands are smeared by 0.1 eV, and their lifetimes, which would smooth peaks and dips, are left out.", "The lowest plasmon is taken as the first energy at which ε₁ rises through zero with an ε₂ under 2, or under 5 if that zero is sharp. The strongest peak of energy loss can lie far higher. Over 8 eV ε₁ often grazes zero, so the plasmon can be many eV wide, and another zero could have counted. Its energy hasn't been tested against measurement."], "caution": "The crystal's structure or ground state is in some doubt; see the notes after the results.", "values": {"unscreened_plasma_energy_of_free_electrons_eV": 5.01, "least_unscreened_plasma_energy_over_polarisations_eV": 1.34, "polarisation_of_plasmon_and_onset": "across c", "lowest_plasmon_eV": 15.21, "interband_onset_eV": null, "reflectance_percent": {"450 nm": 45, "550 nm": 54, "633 nm": 61, "650 nm": 61}, "permittivity_at_633_nm": {"ε1": -5.7, "ε2": 12}, "interband_ε2": {"0.5 eV": 24, "0.75 eV": 42, "1 eV": 26, "1.25 eV": 21, "1.5 eV": 17, "2 eV": 11, "3 eV": 8.9, "5 eV": 7.4}, "plasmonic_quality_−ε1/ε2_at_633_nm": 0.47, "colour_CIELAB": {"L*": 79, "a*": 3, "b*": 9, "C*": 10}, "sunlight_absorbed_by_an_opaque_piece_percent": 40, "daylight_through_a_10_nm_film_percent": 37, "width_of_hyperbolic_range_eV": 0.25, "absorption_of_a_small_sphere_in_water_um2_per_um3": {"400 to 700 nm": 24, "700 to 1350 nm": 4.4}, "mean_interband_ε2_from_800_to_2500_nm": 27}, "structure": {"cell": {"a": 4.271, "c": 13.457}, "sites": [["Mg", "3a", 0, 0, 0], ["Mg", "3a", 0, 0, 0.2148], ["Rh", "3a", 0, 0, 0.4236], ["Ge", "3a", 0, 0, 0.7752]], "relaxed_in": "r²SCAN", "starting_structure": "a calculated one from the Alexandria database"}, "ground_state": {"method": "r²SCAN", "program": "dft", "energy_above_hull_meV_per_atom": 84, "magnetic_order": "none"}, "notes_on_the_results": {"notes": ["A reflectance is a flat surface's at normal incidence, and the colour is that of its mirror reflection in daylight. They and ε are means over polarisations. The film is free-standing, and the sunlight is AM1.5G. The sphere is far smaller than the wavelength, and a value for a range is a mean over photon energy.", "The crystal is so anisotropic that the film is calculated from the whole tensor of ε, and not from its mean. The film's value is the daylight that passes through flat grains which are much wider than the wavelength, averaged over all their orientations, for unpolarised light that falls face on. A single crystal 10 nm thick would pass 35 to 42%, depending on its orientation. A film whose grains are far smaller than its thickness would pass 37%, by Bruggeman's effective medium. We haven't tested either model of the grains against a measured film, and grains of a size between them can give a value outside both.", "The free electrons' plasma energy is 5.01 eV (6.1 across c and 1.3 along c). The plasmon is given for light polarised across c, where the crystal conducts best. That polarisation's ε₁ first rises through zero at 3.19 eV, but with an ε₂ of 5.9 that is too damped to count as a plasmon. The lowest zero that is sharp, or has little loss, is the plasmon at 15.21 eV.", "Up to 8 eV, the mean ε₂ of the transitions between bands has a local peak of 43 at 0.7 eV. For light polarised across c, the ε₂ of the transitions between bands is already over 1 at 0.3 eV, the lowest energy that is looked at, so no onset is given. A clear window, in which it stays under 1 just above the plasmon, is looked for only where the plasmon lies under 5 eV.", "At 633 nm, by axis, ε is −12 + 11i across c and 6.6 + 13i along c. Depending on the polarisation, it reflects 70% across c and 42% along c, a contrast of 29 points by the unrounded values.", "Between 0.5 and 5 eV, a small sphere of it in water absorbs with its most prominent peak at 3.04 eV, where its cross-section for each volume is 36 μm² per μm³ and ε is −1.1 + 6.2i for the polarisation that absorbs most. By 5 eV that cross-section has risen further, to 69. The sphere's plasmon needs ε₁ near −3.5 and a small ε₂.", "From 0.32 eV to 0.57 eV the crystal is hyperbolic: ε₁ is negative for one polarisation and positive for another, and in both larger in size than ε₂. The loss matters least at 0.42 eV, where ε is −152 + 76i across c and 16 + 8.0i along c. Its lower end is set by the positive ε₁, and just beyond it ε is 9.3 + 9.9i along c. Its upper end is set by the negative ε₁, and just beyond it ε is −59 + 60i across c.", "The remaining notes are on the crystal's structure and ground state.", "The crystal lies 84 meV per atom above another structure of this formula, one from OQMD in space group P6_3/mmc."]}, "run_times": {"this_property": ["r²SCAN single point with independent-particle optics (4 atoms, 800 k-points, 53 bands, k·p interpolation between the k-points): 63 s on 4 vCPUs (Intel Xeon)."]}}